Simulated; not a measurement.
{"formula": "K2AgSb", "space_group": "Cmcm", "property": "point defect", "of": {"defect": "Sr on K's site"}, "method": {"name": "HSE06 supercell at one k-point, with the atoms held where r²SCAN+rVV10 left them after a search in PBEsol, and corrected for its size", "program": "VASP 6.6.1, with our DFT code for the band gap and the permittivities, and pydefect 0.10.1 for the correction"}, "notes": ["Charges from +1 to −1 were calculated, in a supercell of 48 atoms whose images lie 10.4 Å apart. There, at one mean-value k-point, away from Γ, VASP relaxed ten defect structures with PBEsol, and then, with r²SCAN+rVV10, the best at each charge that the defect held. A relaxation stops, often at its first step in the second functional, once it is predicted to gain under 4 meV more in the first or 8 meV in the second, and that gain is counted. One that runs out of steps may have up to 50 meV left. The size correction (after Kumagai and Oba) uses a static permittivity of 7.6 to 12.8 by axis.", "Only the nearest neighbours are listed, so longer bonds may be left out.", "A shallow level's depth isn't the hybrid's own, since the model takes its mass and permittivity from the study in r²SCAN.", "The remaining notes are on the crystal's structure and ground state.", "The gap in r²SCAN+rVV10 is typically 20 to 30% too narrow, by our tests."], "caution": "Some of these results are doubtful; see the notes after them.", "values": {"host_band_gap_eV": 1.7, "stable_charges": [1, 0], "transition_levels": [{"charges": "+1/0", "above_valence_band_eV": 1.64, "below_conduction_band_eV": 0.05, "kind": "shallow donor"}]}, "structure": {"cell": {"a": 10.384, "b": 8.283, "c": 6.199}, "sites": [["K", "8g", 0.1719, 0.3526, 0.25], ["Ag", "4a", 0, 0, 0], ["Sb", "4c", 0, 0.7338, 0.25]], "relaxed_in": "r²SCAN+rVV10", "starting_structure": "a measured one from the Crystallography Open Database"}, "ground_state": {"method": "r²SCAN+rVV10", "program": "our DFT code", "energy_above_hull_meV_per_atom": 0, "magnetic_order": "none"}, "notes_on_the_results": {"notes": ["VASP then ran HSE06 on two of the defect's structures and on the perfect cell, with the atoms held. Those are the states that were stable in r²SCAN or might become so, and the hybrid hasn't tested any other charge. The valence-band top is the perfect cell's highest level, moved by r²SCAN's step from its k-point to the true top, and the gap of 1.7 eV is HSE06's by our DFT code. These values leave out spin–orbit coupling, which narrows the ground state's gap by 0.03 eV.", "As the Fermi level rises through the gap, the defect's charge goes from +1 to 0. (+1/0) is shallow: no deeper state of its electron was found, and a hydrogen-like model with a calculated band mass of 0.4 free-electron masses binds it by roughly 0.053 eV. No negative state was found to be stable in the gap.", "Counting from the valence-band top, the study from r²SCAN+rVV10's energies, in the same gap, has (+1/0) shallow, about 0.053 eV from the conduction-band bottom by a hydrogen-like model.", "At a charge of +1, it has 4 Sb at 3.39 to 3.45 Å, 4 Ag at 3.60 to 3.97 Å and 5 K at 3.76 to 4.06 Å, where K had 4 Sb at 3.55 to 3.65 Å, 5 K at 3.57 to 3.95 Å and 4 Ag at 3.76 to 3.94 Å.", "In HSE06 some of the charge is in a band at a charge of 0, so that state is left out.", "At a charge of −1 the extra electrons spread widely from each of the search's usual starting structures that settled in PBEsol, whose conduction band lies too low. So four distorted starting structures were relaxed again at a k-point where that band lies 0.40 eV higher. None gave a settled structure with those electrons localised in the gap. A DX centre isn't ruled out.", "These further numbers aren't settled. A state at a charge of 0 isn't counted, since some of the charge is in a band. If it is counted, then by HSE06's own states, at +1 and 0, (+1/0) lies 0.08 eV inside the conduction band. The energy of so spread an electron depends on the cell. At its one k-point, the perfect crystal's lowest empty level lies 0.43 eV above the conduction-band bottom, and the electron gains up to 0.08 eV by exchange with itself.", "The remaining notes are on the crystal's structure and ground state.", "The crystal's relaxation began in space group C222_1 with 8 atoms in the primitive cell, and ended within 0.03 Å of the higher symmetry of space group Cmcm."], "on_the_method": {"known_error": "Twenty donors' levels were 0.13 eV from measured ones on average, but the eight deeper than 0.1 eV were 0.3 off and the worst 1.2."}}, "run_times": {"this_property": ["Our DFT code, r²SCAN single point, 2 runs (8 atoms): 9 s (36 k-points) and 12 s (144 k-points) on 4 vCPUs (AMD EPYC).", "Our DFT code, r²SCAN single point with band energies, 2 runs (8 atoms, 36 k-points): 9 s (bands at 32 k-points) and 15 s (bands at 67 k-points) on 4 vCPUs (AMD EPYC).", "Our DFT code, HSE06 single point with band energies (8 atoms, 64 k-points, bands at 2 k-points): 79 s on 16 vCPUs (AMD EPYC).", "Our DFT code, r²SCAN single point with band energies (8 atoms, 105 k-points, bands at 4 k-points): 13 s on 4 vCPUs (AMD EPYC).", "Our DFT code, r²SCAN DFPT Γ-point phonons, permittivity and Born charges with their ground state (8 atoms, 72 k-points, 252-point k-mesh for the density and further k-points of its own for the field's response): 79 s on 16 vCPUs (AMD EPYC).", "pydefect, finite-size charge corrections, 10 runs: 2 to 4 s each on 4 vCPUs, summing to 22 s.", "Its runs, timed or not, include those on the perfect crystal, and the semilocal search for the defect's structures."]}}